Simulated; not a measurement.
{"material": "amorphous In₇₅Hf₂₅ oxide", "family": "amorphous oxide semiconductors", "design": {"base": "In", "second": "Hf", "second_percent": 25, "third": null, "third_percent": 0, "fourth": null, "fourth_percent": 0}, "nominal_atomic_percent": {"Hf": 9.52, "In": 28.57, "O": 61.9}, "method": "The learned potential PET-MAD-S 1.6 cooled 6 melts of about 98 atoms (starting temperature 3900 to 4400 K) at 85 to 290 K/ps, with its pressure corrected to DFT's, to 45% of their starting temperature, and then to 300 K in a few ps. r²SCAN+rVV10 then relaxed each glass's atoms and volume at 0 K. Springs kept the hot anions from pairing. So fast a quench leaves more disorder than a real glass has, and the composition may really crystallise or unmix. VASP then calculated the cells in r²SCAN+rVV10 at one k-point, without spin. A cell counts as relaxed if no force is over 0.15 eV/Å. A learned potential proposes how the ions follow a strain or a field, and directions in which it slides are pinned. That can leave one cell's modulus a fifth too high. The moduli are Voigt's averages, an upper bound. Neighbours are counted within 1.32 times the cation's usual distance to its three nearest anions, and their means are over the cations. The mean bond length averages each kind of bond's median. The formation energy is from the elements' crystals and molecules, whose runs had their own cutoff and k-meshes, with no correction. The electrons' responses are plain r²SCAN's. ε∞ is from our DFT code, by perturbation theory on a 3×3×3 mesh, with the cells as VASP had relaxed them. The ions' part of κ is VASP's, with Born charges from a finite field at one k-point. The spectrum is VASP's, of independent electrons on a 3×3×3 mesh, with the empty bands raised by HSE06's shift. Tauc's line is fitted where α is 30,000 to 200,000 per cm, and no gap is given where it ends well below the cells' lowest transitions. The index is at 633 nm, from our DFT code's ε∞, with that spectrum's dispersion.", "check_against_measurements": {"summary": "Against measurements on dense films and bulk glasses of oxides and oxynitrides, this method's mean error, and its root-mean-square error in a change, were: density 1% low and 5% (45 cases); Young's modulus 18% low and 21% (29 cases); index 1% high and 3% (34 cases); dielectric constant κ 3% low and 37% (76 cases); Tauc gap 13% low and 23% (31 cases, and 1 with no value). Over amorphous materials of all sorts, they were 1% high and 2% for 50 bond lengths, and 1% high and 13% for 53 coordination numbers. No formation energy or thermal conductivity was compared. Those cases had ε∞ from VASP's finite field at one k-point, so the index and κ with our DFT code's ε∞ haven't been compared with measurements.", "properties": {"density": {"bar": "met", "least_change_taken_as_resolved": "12%"}, "Young's modulus": {"bar": "missed, with an error in a change of 21% (23% among films), against a bar of 11% and 64% for predicting no change", "least_change_taken_as_resolved": "26%"}, "refractive index": {"bar": "missed, with an error in a change of 4.1% among films, against a bar of 3.5% and 19% for predicting no change", "least_change_taken_as_resolved": "7%"}, "dielectric constant κ": {"bar": "missed, with an error in a change of 37% (45% among films), against a bar of 15% and 90% for predicting no change", "least_change_taken_as_resolved": "57%"}, "mean bond length": {"bar": "missed, with an error in a change of 2.7% among films, against a bar of 2% and 22% for predicting no change", "least_change_taken_as_resolved": "4%"}, "mean coordination number": {"bar": "missed, with an error in a change of 13% (15% among films), against a bar of 10% and 69% for predicting no change", "least_change_taken_as_resolved": "17%"}}}, "density_g_per_cm3": {"mean": 7.56, "standard_error": 0.048, "cells": 6}, "youngs_modulus_gpa": {"mean": 107.046, "standard_error": 2.979, "cells": 6}, "refractive_index": {"mean": 2.142, "standard_error": 0.009, "cells": 4}, "static_dielectric_constant": {"mean": 17.555, "standard_error": 0.188, "cells": 4}, "mean_coordination": {"mean": 5.741, "standard_error": 0.043, "cells": 6}, "mean_bond_length_angstrom": {"mean": 2.141, "standard_error": 0.004, "cells": 6}, "formation_energy_ev_per_atom": {"mean": -2.316, "standard_error": 0.01, "cells": 6}, "reuss_lower_bound_on_youngs_modulus_gpa": 92.174, "neighbours": {"Hf": {"O": {"number": 6.196, "median_distance_angstrom": 2.105}}, "In": {"O": {"number": 5.589, "median_distance_angstrom": 2.154}}, "O": {"Hf": {"number": 0.953, "median_distance_angstrom": 2.105}, "In": {"number": 2.58, "median_distance_angstrom": 2.154}}}, "notes_on_the_results": {"remarks": ["1 of the 6 melts showed Bragg peaks at first, and ended amorphous only when cooled again, faster.", "HSE06's highest filled and lowest empty levels at Γ, which may be a defect's, lie 2.72, 2.86, 2.96, 3.00 eV apart in the cells. It puts the six levels on each side of the gap 1.08 eV further apart, on average, than r²SCAN does.", "No Tauc gap is given, since the fitted line ends below the cells' lowest transitions.", "The cells' own indices are 2.148, 2.164, 2.135, 2.122, and those cells' mean density is 7.603 g/cm³."]}, "run_times": ["r²SCAN response to a field in our DFT code, 4 runs (97 to 100 atoms): 31 to 33 s each on one H100."]}